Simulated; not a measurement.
{"step": "Ru(PhEt)* → Ru(cyclo[C(CH2CH2)CHCHCHCHCH])* + H*", "covered_by": "O*, 18 in the cell, or 13.3 a nm²", "abbreviations": {"PhEt": "ethylbenzene, C8H10"}, "face": "Ru(10-15)", "about": "Part of a network of reactions for the thermal atomic layer deposition of Ru on itself. The slab was cut from the crystal at rev-vdW-DF2's lattice (a = 2.711, c = 4.276 Å), and is 7.2 Å thick, with its lowest 50% of atoms held. It has narrow (0001) terraces, between steps of both close-packed sorts. In rev-vdW-DF2's tests of this slab with Cl, CO and an adatom, a finer k-mesh than the energies' moved an energy of adsorption by up to 0.01 eV (0.6%), a wider cell (where the site was the same) by 0.01 eV (0.6%), and more held layers by 0.13 eV (7.0%), where the percentages are of those energies' mean size.", "method": "Plane-wave PAW DFT in our DFT code. rev-vdW-DF2 made the structures and vibrations, from starts that learned potentials proposed, and r²SCAN+rVV10, optB88-vdW and RPBE are single points on those structures. optB88-vdW is close kin to rev-vdW-DF2, so their agreement shows little. RPBE has no dispersion, so it binds large fragments too weakly, to the slab and to each other. A star marks what is adsorbed. Energies are electronic, with no zero-point energy unless they say so. PET-MAD ran with D3 dispersion. The slab is Ru80, with its lowest 40 atoms held, in a cell of 1.35 nm² by 25 Å, with a dipole correction. Its k-mesh is 2×2 shifted for structures and 3×3 for energies, which are extrapolated from a Gaussian smearing of 0.2 eV. Each energy had a search for lower electronic states. rev-vdW-DF2's also tested for a magnet, and the other methods have spin only where it found one. In a bond or a structure the slab's atoms are marked (s) and the layer's (l), and z is from the slab's highest atom under the layer alone. Atoms count as bonded within 1.22 times the sum of their covalent radii plus 0.1 Å, and hollows of different stacking aren't told apart. Wavenumbers are with the slab held still, so by the reduced mass the stretch of a bond to one of its atoms is too low, by up to about half where that atom is much the lighter. The layer is held still too, so the stretch of a heavy atom's bond to one of its light atoms can be several times too low. The layer's copies are spectators, and whatever the equation names is added to them. Every structure has that same count, which stay whole on the slab but are arranged anew, and its energy is taken against the layer alone, as its own search arranged it, which needn't be the lowest way. What is added can squeeze the spectators into the rest of a small cell, which can cost more than on a wide face at this coverage. Only a metal atom that is added, bare or in a complex, may bond to spectators, and not if one of its ligands is their like. Any other bond to one counts as another species, and so as another step. Whether such a layer would form, or last at a process's temperature, isn't tested here. Each reactant and product is at its lowest found, in a cell of its own with the whole layer.", "the_layer_alone_in_rev-vdW-DF2": {"copies_by_their_bonds": {"O to 3 Ru": 13, "O to 2 Ru": 5}}, "search": "The learned potential PET-MAD began 18 scans and 40 guesses with the bonds half made, tried tops in 64 further arrangements of the spectators, and refined the lowest. DFT tried 2 of its lowest paths, and a lower one may exist. Moves between sites, of the spectators too, are taken to be faster than the step.", "known_errors": ["Against 15 barriers of small molecules on Ru, Rh, Ir and NiAl, derived from measurements (three are those of functionals that match molecular beams, one of them RPBE), the mean absolute error was 0.41 eV (46% of the mean size) in rev-vdW-DF2, 0.50 (55%) in r²SCAN+rVV10, 0.35 (39%) in optB88-vdW and 0.16 (18%) in RPBE. On average rev-vdW-DF2 put the 7 from the gas 0.56 eV (77%) too low, the 5 splittings on the surface 0.29 eV (31%) too low and the 3 recombinations 0.28 eV (22%) too high. In rev-vdW-DF2, 29 differences between them of over 0.2 eV (0.87 on average) were 58% off, and 86% had the right sign. So rev-vdW-DF2 missed our pass mark (0.2 eV and 25%, with differences under 50% off and 85% right in sign). RPBE met it. Trends between faces are barely tested. No measured case had a halogen, a precursor or a large ligand, or was on Mo or a silicide.", "In all 26 whole reactions that were checked against tabulated enthalpies (of metal halides, carbonyls and RuO₄), all four methods put the way from the gaseous precursor to the film too far uphill, by a mean 1.6 to 1.9 eV a molecule (47% to 57% of the mean size). Their spread doesn't show this error, and how it's shared among the steps is unknown.", "That check is of clean faces. Among spectators only two values were checked, water's binding among O on Ru and CO's barrier to burning among O on Rh (with 0.44 of a layer, against the measured 0.5), and the mean absolute error was 0.18 eV (20% of the mean size) in rev-vdW-DF2, 0.33 (37%) in r²SCAN+rVV10, 0.18 (21%) in optB88-vdW and 0.27 (30%) in RPBE. These are too few for a pass.", "A lower arrangement may exist. A fragment that is no step's reactant has seldom had such a start.", "Of 161 random states and tops on covered faces, a search twice as long from another seed found one lower by over 0.1 eV for 29 (18%), by 1.12 eV at most, and only a higher one for 25. It found one for 1 of the 2 that had none.", "In 14 random cases with no spin in the narrower cells, VASP's r²SCAN+rVV10 gave the saddles' heights over their two ends within 0.008 eV of this program's on average (1.0% of their mean size), and 0.04 eV at worst."], "outcome": "The top is a saddle that was converged on DFT's forces, with a negative curvature along its mode. DFT relaxations from its two sides gave the structures before and after it. Those could stop at 0.05 eV/Å, so either may be a shelf and no true minimum.", "top_above_the_reactants_eV": {"covered": {"rev-vdW-DF2": 2.22, "r²SCAN+rVV10": 2.21, "optB88-vdW": 2.25, "RPBE": 2.62, "range": "0.41 eV, 18% of their mean size (0.04 eV without RPBE)"}, "clean": {"rev-vdW-DF2": 0.41, "r²SCAN+rVV10": 0.46, "optB88-vdW": 0.44, "RPBE": 0.41}}, "top_above_the_products_eV": {"covered": {"rev-vdW-DF2": 0.89, "r²SCAN+rVV10": 0.74, "optB88-vdW": 0.99, "RPBE": 1.13, "range": "0.39 eV, 42% of their mean size (0.25 eV without RPBE)"}, "clean": {"rev-vdW-DF2": 0.75, "r²SCAN+rVV10": 0.82, "optB88-vdW": 0.79, "RPBE": 0.76}}, "reaction_energy_eV": {"covered": {"rev-vdW-DF2": 1.33, "r²SCAN+rVV10": 1.47, "optB88-vdW": 1.26, "RPBE": 1.48, "range": "0.22 eV, 16% of their mean size (0.21 eV without RPBE)", "signs": "agree"}, "clean": {"rev-vdW-DF2": -0.34, "r²SCAN+rVV10": -0.36, "optB88-vdW": -0.35, "RPBE": -0.35}}, "rise_of_the_top_from_the_clean_face_eV": {"rev-vdW-DF2": 3.41, "r²SCAN+rVV10": 3.44, "optB88-vdW": 3.09, "RPBE": 3.48, "range": "0.39 eV, 12% of their mean size (0.35 eV without RPBE)", "signs": "agree"}, "rates": {"about": "By transition-state theory, at kT/h over the highest in free energy of the top and the two sides, with no tunnelling, diffusion or count of equivalent paths. Where two fragments meet, a constant is per site, and is to be multiplied by both coverages. The adsorbate's atoms vibrate harmonically on a rigid slab, with imaginary modes and those under 50 cm⁻¹ raised to that, which understates the entropy of what is loosely bound. They leave out the layer's own vibrations and the entropy of its arrangements.", "°C": [200, 300, 400], "forward": {"rev-vdW-DF2_zero_point_change_to_the_top_eV": -0.14, "rev-vdW-DF2_prefactor_over_the_top_at_300_°C_per_s": "4.8e+11", "log10_rate_constant_per_s": {"rev-vdW-DF2": [-10.5, -6.7, -3.9], "r²SCAN+rVV10": [-10.4, -6.5, -3.8], "optB88-vdW": [-10.9, -6.9, -4.1], "RPBE": [-14.7, -10.1, -6.9], "range": [4.3, 3.6, 3.1], "range_without_RPBE": [0.5, 0.4, 0.3]}}, "backward": {"rev-vdW-DF2_zero_point_change_to_the_top_eV": -0.02, "rev-vdW-DF2_prefactor_over_the_top_at_300_°C_per_s": "3.6e+11", "log10_rate_constant_per_s": {"rev-vdW-DF2": [2.2, 3.8, 5.0], "r²SCAN+rVV10": [3.8, 5.2, 6.1], "optB88-vdW": [1.1, 3.0, 4.2], "RPBE": [-0.4, 1.7, 3.2], "range": [4.2, 3.5, 2.9], "range_without_RPBE": [2.7, 2.2, 1.9]}}}, "in_rev-vdW-DF2": {"apart": {"Ru(PhEt)*": "Ru to 2 Ru; Ru to a spectator's O (×2)", "Ru(cyclo[C(CH2CH2)CHCHCHCHCH])*": "Ru to 5 Ru; Ru to a spectator's O (×2)", "H*": "H to 2 Ru"}, "along_the_path": {"before": {"eV_against_the_top_on_the_structures_mesh": -2.19, "parting_C2–H5_Å": 1.1, "bonded": "Ru to 2 Ru; Ru to a spectator's O (×2)"}, "top": {"eV_against_the_top_on_the_structures_mesh": 0.0, "parting_C2–H5_Å": 1.79, "bonded": "Ru to 2 Ru; C to 1 Ru; H to 1 Ru; Ru to a spectator's O (×2)"}, "after": {"eV_against_the_top_on_the_structures_mesh": -0.04, "parting_C2–H5_Å": 2.12, "bonded": "Ru to 2 Ru; C to 1 Ru; H to 2 Ru; Ru to a spectator's O (×2)"}}, "at_the_top": {"bonds_to_the_slab_Å": {"Ru1–Ru(s)": [2.73, 2.77], "C2–Ru(s)": [2.25], "H5–Ru(s)": [1.65]}, "own_bonds_Å": {"C2–C6": 1.52, "Ru1–C9": 2.17, "C6–C9": 1.51, "Ru1–C10": 2.23, "C9–C10": 1.44, "Ru1–C12": 2.3, "C10–C12": 1.42, "Ru1–C14": 2.25, "C12–C14": 1.42, "Ru1–C16": 2.19, "C14–C16": 1.43, "Ru1–C18": 2.19, "C9–C18": 1.43, "C16–C18": 1.42}, "bader_charge_e": 1.11, "bader_charges_e": {"Ru1": 0.88, "C2": -0.13, "C6": 0.06, "C9": -0.06, "C10": -0.08, "C12": -0.06, "C14": -0.07, "C16": -0.07, "C18": -0.07}, "work_function_eV": {"the_layer_alone": 6.83, "with_it": 4.83}, "wavenumbers_cm-1": "536i 69 90 112 134 171 186 216 254 302 327 356 397 405 441 487 519 593 615 657 720 814 826 865 876 906 947 965 984 995 1006 1037 1107 1131 1150 1157 1183 1204 1273 1326 1356 1386 1403 1415 1440 1469 1490 1714 2893 2961 2985 3038 3083 3085 3099 3111 3116", "to_the_nearest_spectators_Å": ["Ru1–O(l) 1.98", "Ru1–O(l) 2.06", "H5–O(l) 1.85", "H4–O(l) 2.00"], "structure_Å": "Ru1 0.00 0.00 1.56; C2 0.65 -3.69 2.23; H3 -0.42 -3.75 1.95; H4 0.93 -4.67 2.64; H5 0.73 -2.80 0.69; C6 0.96 -2.61 3.27; H7 0.82 -3.07 4.26; H8 2.02 -2.33 3.23; C9 0.12 -1.36 3.24; C10 -1.25 -1.35 2.82; H11 -1.74 -2.28 2.52; C12 -1.98 -0.14 2.73; H13 -2.99 -0.16 2.33; C14 -1.36 1.11 2.97; H15 -1.90 2.04 2.77; C16 -0.01 1.13 3.44; H17 0.51 2.07 3.60; C18 0.68 -0.10 3.63; H19 1.75 -0.07 3.88; Ru(s) 1.48 1.38 -0.28; Ru(s) 1.75 -1.16 -0.24; Ru(s) 1.83 -3.97 0.34; O(l) 1.94 0.17 1.22; O(l) -1.01 -0.10 -0.23; O(l) -0.77 -2.82 -0.39; O(l) 2.00 -5.65 1.27"}}, "notes": ["Ru(PhEt)* is bound differently on the clean face (Ru to 5 Ru; C to 1 Ru (×4)), so the two faces' values are of unlike states.", "The two faces' tops are bound in unlike ways, so their difference includes a change of path."], "doubts": ["Some of these results are doubtful; see the notes after them."], "notes_on_the_results": {"doubts": ["Ru(PhEt)* on the clean face has a ring that lies on the slab, and holds its Ru by only one carbon, so it's well on the way to splitting.", "The top, with the layer, moves an atom of the slab by about 0.81 Å, so it doesn't simply lie on the face as that was cut."]}, "run_times": ["a search for a fragment's layers with the learned potential PET-MAD (112 atoms): 3,385 s on 16 vCPUs (AMD EPYC).", "anneals by molecular dynamics, and relaxations with a learned potential, and not DFT (98 atoms): 121 s on one shared H100.", "relaxations with a learned potential, and not DFT (98 atoms): 1 s on one shared H100.", "rev-vdW-DF2 relaxation of a slab in our DFT code, 5 runs (98 atoms): 94 to 143 s each on 16 vCPUs (AMD EPYC).", "rev-vdW-DF2 single point on a slab in our DFT code, with a search for lower electronic states, 4 runs (98 to 117 atoms): 41 to 1,660 s each on 16 vCPUs (AMD EPYC, Intel Xeon).", "a search for a fragment's poses with the learned potential PET-MAD (99 atoms): 751 s on 16 vCPUs (AMD EPYC).", "a search for a step's saddles with the learned potential PET-MAD, 2 runs (99 to 117 atoms): 658 to 3,564 s each on 16 vCPUs (AMD EPYC, Intel Xeon).", "a search for a fragment's poses among spectators with the learned potential PET-MAD (117 atoms): 604 s on 16 vCPUs (AMD EPYC).", "rev-vdW-DF2 search for a saddle and its ends in our DFT code, with the learned potential PET-MAD choosing the steps (117 atoms): 3,932 s on 16 vCPUs (Intel Xeon).", "r²SCAN+rVV10 single point on a slab in our DFT code, with a search for lower electronic states, 2 runs (98 to 117 atoms): 482 to 934 s each on 16 vCPUs (Intel Xeon).", "optB88-vdW single point on a slab in our DFT code, with a search for lower electronic states, 2 runs (98 to 117 atoms): 88 to 222 s each on 16 vCPUs (AMD EPYC, Intel Xeon).", "RPBE single point on a slab in our DFT code, with a search for lower electronic states, 2 runs (98 to 117 atoms): 97 to 127 s each on 16 vCPUs (AMD EPYC, Intel Xeon).", "rev-vdW-DF2 force constants of an adsorbate by finite differences in our DFT code, 4 runs (117 atoms): 602 to 1,124 s each on 16 vCPUs (AMD EPYC, Intel Xeon)."]}